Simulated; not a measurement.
{"formula": "CsOH·2H2O", "space_group": "Pca2_1", "property": "surface energy and band edges", "of": {"face": "(0 0 1)", "terminations": ["OH, with OH2 at 0.20 Å beneath it as cut", "O, with H at 0.33 Å beneath it as cut"]}, "method": {"name": "r²SCAN on a slab", "program": "dft"}, "notes": ["The slab's two sides differ, so its energy and stress are their means, and any pair of numbers is in the order of the terminations.", "The slab is bare and stoichiometric. A learned potential (PET-OMat) chose its cut.", "The remaining notes are on the crystal's structure and ground state.", "The gap in r²SCAN is typically 20 to 30% too narrow, by our tests."], "caution": "Some of these results are doubtful; see the notes after them.", "values": {"mean_surface_energy_J_per_m2": null, "ionisation_energy_eV": null, "electron_affinity_eV": null}, "structure": {"cell": {"a": 13.205, "b": 6.745, "c": 9.038}, "sites": [["Cs", "4a", 0.0797, 0.0623, 0], ["Cs", "4a", 0.154, 0.4028, 0.3882], ["O", "4a", 0.0093, 0.3114, 0.6728], ["O", "4a", 0.0597, 0.6843, 0.7395], ["O", "4a", 0.1255, 0.5251, 0.0047], ["O", "4a", 0.1448, 0.8955, 0.3614], ["O", "4a", 0.197, 0.1921, 0.6934], ["O", "4a", 0.2287, 0.8069, 0.6252], ["H", "4a", 0.0341, 0.7507, 0.2454], ["H", "4a", 0.0439, 0.5447, 0.7108], ["H", "4a", 0.0719, 0.5864, 0.0708], ["H", "4a", 0.108, 0.5795, 0.9071], ["H", "4a", 0.1267, 0.7213, 0.692], ["H", "4a", 0.1232, 0.2265, 0.686], ["H", "4a", 0.1777, 0.8663, 0.4588], ["H", "4a", 0.1962, 0.8669, 0.2844], ["H", "4a", 0.2051, 0.0529, 0.6644], ["H", "4a", 0.2246, 0.707, 0.0889]], "relaxed_in": "r²SCAN", "starting_structure": "a measured one from the Crystallography Open Database", "slab": {"atoms": 216, "thickness_A": 27.1, "surface_cell": {"a": 6.75, "b": 13.2, "gamma": 90.0}}}, "ground_state": {"method": "r²SCAN", "program": "dft", "energy_above_hull_meV_per_atom": 0, "magnetic_order": "none"}, "notes_on_the_results": {"notes": ["As cut, the slab has an electric field inside, from a polar cut or from charge that passes between its sides, and it wasn't relaxed. Another termination of this face needn't have one. Such a field tilts a slab's levels, and makes its energy depend on its thickness. So its figures are unreliable, and none is given as a value.", "The cut breaks 9.0 Cs–O (3.15 to 3.32 Å) bonds per nm², besides 6.7 Cs–O (3.54 to 3.58 Å) contacts and 9.0 H···O (1.57 to 1.79 Å) hydrogen bonds, for the two new faces together."], "on_the_method": {"known_error": "None applies, since it gives no value."}}, "run_times": {"this_property": ["The learned potential PET-OMat, first guess at the structure, which DFT may not use (72 atoms): 16 s on 4 vCPUs (AMD EPYC).", "The learned potential PET-OMat, screening and relaxations of candidate slabs, 7 runs: from 7 s (at most 128 atoms) to 19 min (at most 200 atoms, 6 faces) on 16 vCPUs, summing to 59 min.", "r²SCAN single point, 18 runs: from 10 s (72 atoms, 18 k-points) to 3.6 min (216 atoms, 6 k-points, cell with vacuum) on 16 vCPUs, summing to 21 min.", "r²SCAN relaxation in a fixed cell, 9 runs (cell with vacuum): from 1.7 min (144 atoms, 4 k-points, 16 steps) to 5.1 min (216 atoms, 4 k-points, 10 steps) on 16 vCPUs, summing to 25 min.", "r²SCAN single point with band energies, 5 runs: from 21 s (72 atoms, 12 k-points, bands at 1 k-point) to 5.5 min (216 atoms, 6 k-points, bands at 12 k-points, cell with vacuum) on 16 vCPUs (Intel Xeon), summing to 18 min.", "r²SCAN single point with band energies (72 atoms, 8 k-points, bands at 1 k-point): 37 s on 4 vCPUs (Intel Xeon).", "HSE06 single point (72 atoms, 8 k-points): 52 s on 32 vCPUs (Intel Xeon).", "HSE06 single point, 4 runs (cell with vacuum): from 60 s (72 atoms, 4 k-points) to 3.8 min (144 atoms, 2 k-points) on 16 vCPUs (Intel Xeon), summing to 9.4 min.", "Together these used 36 vCPU-hours.", "These runs were for 6 cuts of its faces together."]}}